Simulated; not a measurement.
{"formula": "C12H25NO13", "space_group": "P1", "property": "band gap", "method": {"name": "HSE06, without phonons or spin–orbit coupling, but for the values that name the coupling", "program": "dft", "known_error": "In our tests on crystals of molecules or rare-gas atoms, HSE06's gap was 2 to 4.6 eV narrower than our G₀W₀'s and 3.8 narrower than one measured band gap, though 0.3 above one edge of absorption."}, "notes": ["Coordinates of k are in the reciprocal axes of the conventional cell."], "structure": {"cell": {"a": 6.841, "b": 7.597, "c": 8.575, "alpha": 79, "beta": 72.21, "gamma": 67.59}, "sites": [["C", "1a", 0, 0, 0], ["C", "1a", 0.0145, 0.7992, 0.0746], ["C", "1a", 0.1044, 0.3586, 0.4402], ["C", "1a", 0.2043, 0.1994, 0.5612], ["C", "1a", 0.4251, 0.9042, 0.458], ["C", "1a", 0.4465, 0.1691, 0.5489], ["C", "1a", 0.4449, 0.6972, 0.4767], ["C", "1a", 0.5571, 0.9538, 0.5456], ["C", "1a", 0.7238, 0.3662, 0.8964], ["C", "1a", 0.815, 0.3489, 0.0424], ["C", "1a", 0.8583, 0.1471, 0.1261], ["C", "1a", 0.8808, 0.2147, 0.7789], ["H", "1a", 0.1138, 0.4925, 0.4612], ["H", "1a", 0.1625, 0.0105, 0.9543], ["H", "1a", 0.158, 0.2338, 0.2468], ["H", "1a", 0.2224, 0.5513, 0.1589], ["H", "1a", 0.2296, 0.6627, 0.6824], ["H", "1a", 0.3305, 0.7362, 0.0754], ["H", "1a", 0.3417, 0.679, 0.4099], ["H", "1a", 0.4409, 0.3696, 0.6662], ["H", "1a", 0.4869, 0.0556, 0.9029], ["H", "1a", 0.4749, 0.944, 0.3255], ["H", "1a", 0.5131, 0.2393, 0.4315], ["H", "1a", 0.531, 0.8908, 0.6733], ["H", "1a", 0.6143, 0.6144, 0.4204], ["H", "1a", 0.5682, 0.3397, 0.9423], ["H", "1a", 0.614, 0.9085, 0.0215], ["H", "1a", 0.5742, 0.5857, 0.7595], ["H", "1a", 0.7313, 0.5756, 0.1511], ["H", "1a", 0.6997, 0.1267, 0.1799], ["H", "1a", 0.8646, 0.835, 0.5505], ["H", "1a", 0.8142, 0.215, 0.6784], ["H", "1a", 0.8746, 0.6595, 0.766], ["H", "1a", 0.9122, 0.0413, 0.3404], ["H", "1a", 0.9313, 0.3775, 0.4621], ["H", "1a", 0.9264, 0.8451, 0.776], ["H", "1a", 0.9706, 0.376, 0.9973], ["O", "1a", 0.0825, 0.2422, 0.7234], ["O", "1a", 0.2188, 0.3172, 0.2761], ["O", "1a", 0.204, 0.0232, 0.526], ["O", "1a", 0.3922, 0.6201, 0.6439], ["O", "1a", 0.4699, 0.9677, 0.9998], ["O", "1a", 0.4788, 0.2305, 0.6811], ["O", "1a", 0.6654, 0.4804, 0.1568], ["O", "1a", 0.6891, 0.5525, 0.8171], ["O", "1a", 0.7828, 0.8925, 0.4654], ["O", "1a", 0.8522, 0.7504, 0.1014], ["O", "1a", 0.9011, 0.0326, 0.8672], ["O", "1a", 0.9651, 0.1256, 0.2491], ["O", "1a", 0.9682, 0.737, 0.7106], ["N", "1a", 0.2033, 0.6877, 0.1064]], "relaxed_in": "r²SCAN+rVV10", "starting_structure": "a measured one from the Crystallography Open Database"}, "values": {"band_gap_eV": 6.32, "gap_type": "indirect", "valence_top_at": "zone-boundary point k = (0, 0, 0.5)", "conduction_bottom_at": "zone-boundary point k = (0, 0.5, 0.5)", "least_direct_gap_eV": 6.35, "least_direct_gap_at": "zone-boundary point k = (0, 0, 0.5)", "band_gap_with_spin_orbit_eV": 6.32}, "ground_state": {"method": "r²SCAN+rVV10", "program": "dft", "energy_above_hull_meV_per_atom": 193, "band_gap_eV": 5.01, "magnetic_order": "none"}, "notes_on_the_results": {"notes": ["Spin–orbit coupling doesn't change the gap in r²SCAN on this structure, and so is taken not to change HSE06's."]}, "run_times": {"this_property": ["HSE06 single point with band energies (51 atoms, 18 k-points, bands at 6 k-points): 37 s on 16 vCPUs (AMD EPYC).", "r²SCAN single point, 2 runs (51 atoms): 11 s (36 k-points) and 29 s (120 k-points) on 16 vCPUs (AMD EPYC).", "r²SCAN single point with band energies, 2 runs (51 atoms, 36 k-points): 15 s (bands at 29 k-points) and 29 s (bands at 105 k-points) on 16 vCPUs (AMD EPYC).", "r²SCAN+SOC single point with band energies (51 atoms, 36 k-points, with a search for the band edges over many further k-points): 93 s on 16 vCPUs (AMD EPYC).", "Together these used 57 vCPU-minutes.", "Of these, the runs added for a study of the band edges with spin–orbit coupling (methods run: r²SCAN, r²SCAN+SOC) used 47 vCPU-minutes.", "A calculation may also rest on runs that weren't added for it."]}}